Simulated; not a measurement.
{"material": "amorphous Sn₅₁Ga₃₉Zn₁₀ oxide", "nominal_atomic_percent": {"Ga": 14.42, "O": 63.03, "Sn": 18.85, "Zn": 3.7}, "how_its_cells_were_made": "The learned potential PET-MAD-S 1.6 cooled 6 melts of about 98 atoms (starting temperature 3000 to 3500 K) at 66 to 230 K/ps, with its pressure corrected to DFT's, to 45% of their starting temperature, and then to 300 K in a few ps. VASP, in r²SCAN+rVV10 without spin, then relaxed each glass's atoms and volume at 0 K. Springs kept the hot anions from pairing. So fast a quench leaves more disorder than a real glass has, and the composition may really crystallise or unmix.", "cell": "Number 6 of 6. One cell's values scatter about the glass's.", "atoms_in_the_cell": {"Ga": 14, "O": 61, "Sn": 18, "Zn": 4}, "structure": {"method": "A learned potential's quench, last relaxed in r²SCAN+rVV10 by our DFT code.", "cubic_cell_side_angstrom": 10.705, "positions_angstrom": {"Ga": [[6.87, 4.4, 3.62], [2.66, 0.48, 6.95], [9.7, 3.31, 4.96], [0.85, 0.83, 4.24], [3.79, 3.41, 8.13], [4.37, 2.74, 4.88], [7.65, 9.71, 1.39], [6.19, 1.47, 2.74], [2.48, 9.73, 2.29], [9.13, 2.93, 9.5], [2.49, 0.82, 9.79], [1.78, 3.96, 3.76], [0.29, 5.91, 6.01], [2.33, 7.67, 4.71]], "O": [[1.38, 4.45, 1.99], [7.18, 10.39, 10.46], [1.55, 10.49, 8.42], [5.65, 6.32, 6.77], [8.71, 1.76, 5.09], [3.3, 7.3, 6.19], [6.52, 0.36, 5.26], [3.2, 8.04, 8.87], [4.69, 0.47, 3.02], [7.24, 4.21, 1.8], [1.8, 10.27, 0.35], [6.55, 8.76, 6.84], [4.23, 0.15, 10.03], [5.43, 5.94, 0.96], [3.96, 8.78, 1.59], [2.6, 2.29, 0.32], [0.68, 5.01, 9.93], [6.51, 0.57, 8.14], [5.42, 8.43, 4.25], [9.73, 3.4, 0.77], [9.05, 1.97, 7.87], [5.48, 2.19, 1.16], [5.76, 8.38, 9.34], [2.79, 9.38, 4.19], [7.62, 0.33, 2.69], [8.23, 7.61, 9.01], [8.29, 6.29, 6.24], [10.26, 10.28, 3.93], [8.72, 4.43, 3.79], [2.84, 6.35, 0.31], [1.91, 0.73, 2.75], [0.44, 7.52, 10.24], [4.03, 9.86, 6.77], [0.94, 0.77, 6.13], [3.58, 1.18, 5.41], [3.13, 5.1, 8.21], [9.64, 10.02, 9.27], [1.11, 8.48, 2.07], [1.85, 5.14, 5.14], [6.06, 2.82, 4.02], [0.48, 6.58, 7.79], [8.79, 10.33, 6.79], [8.26, 8.49, 4.23], [4.97, 3.04, 9.47], [0.13, 2.06, 9.6], [3.44, 3.3, 3.41], [6.9, 3.48, 6.61], [10.16, 4.35, 6.31], [8.59, 6.14, 0.33], [0.52, 7.45, 4.96], [4.29, 3.71, 6.37], [9.34, 9.11, 1.44], [7.4, 2.65, 10.12], [2.86, 1.87, 8.19], [0.45, 2.67, 4.01], [8.85, 4.64, 8.7], [3.09, 6.68, 3.2], [6.17, 6.07, 3.85], [6.35, 5.39, 9.35], [10.38, 6.37, 2.48], [6.66, 8.14, 1.5]], "Sn": [[6.8, 7.03, 10.49], [5.9, 1.21, 9.98], [10.48, 0.54, 7.85], [1.58, 6.52, 1.77], [0.96, 3.34, 0.28], [0.08, 9.36, 0.16], [4.99, 7.3, 2.53], [6.04, 4.04, 0.18], [7.65, 9.51, 8.45], [4.67, 8.07, 7.51], [7.45, 1.61, 6.69], [7.25, 5.17, 7.51], [9.8, 6.29, 9.31], [6.92, 7.41, 5.31], [4.6, 10.22, 4.81], [9.16, 4.95, 1.86], [8.42, 10.45, 4.59], [2.06, 6.44, 9.19]], "Zn": [[3.41, 1.84, 2.08], [10.16, 8.26, 3.39], [3.54, 5.44, 6.22], [4.06, 8.93, 10.4]]}}, "density": {"method": "The volume that VASP's r²SCAN+rVV10 gave after the learned potential's quench.", "known_error": "It was 4% from the measured density (root mean square) in 45 oxide glasses and dense films.", "g_per_cm3": 5.89}, "thermal_conductivity": {"method": "Calculated by the harmonic theory of Allen and Feldman, in r²SCAN+rVV10 without spin, by our plane-wave PAW DFT code. That relaxed the cell's atoms again at its volume, to 0.003 eV/Å, and found its force constants by perturbation theory, at 500 eV and Γ. They were interpolated to 4×4×4 wavevectors, with the long-ranged forces of the Born charges. A mode's diffusivity sums its couplings to the others by the heat flux, and we gave that sum's delta function a Gaussian's standard deviation of 1.1 meV, which is four spacings of the lower half of the modes. The modes have Bose–Einstein statistics, and the structure is frozen at every temperature. Anharmonicity, the long free paths of sound waves, any electrons' heat and a film's interfaces are left out.", "known_error": "It usually reads low, and it failed its check on films. For about 55 bulk oxide glasses at room temperature, it gave a median 0.8 of the measured value, and 0.65 to 1.1 for eight in ten. About a quarter of those were measured as diffusivities, which we multiplied by our own heat capacities. For 19 oxide and nitride films the median was 0.8 too, but that range was 0.5 to 1.6, and it predicted the changes between one laboratory's films no better than assuming none. In–Zn and In–Ga–Zn oxides read 0.45 to 0.75, and no oxide of Hf or Zr could be checked. Other temperatures are nearly unchecked, and the cold values can be much lower still, as Si₃N₄'s was at 100 K.", "at_300_k_w_per_m_k": 0.8, "along_x_y_and_z_at_300_k_w_per_m_k": [0.774, 0.8, 0.826], "by_temperature_w_per_m_k": {"100 K": 0.447, "150 K": 0.591, "200 K": 0.687, "250 K": 0.753, "300 K": 0.8, "400 K": 0.857, "500 K": 0.889, "600 K": 0.908}}, "dielectric_response": {"method": "Perturbation theory in r²SCAN+rVV10 by our DFT code, on a shifted 2×2×2 mesh, with the ions' part from the harmonic modes at Γ. One soft mode can dominate that part in a cell.", "known_error": "These weren't themselves checked against measurements. In 356 oxide cells both constants were a median 2% above those of a method in VASP, whose static constant erred by about 25% against measured oxides. That one was 1.6 to 1.8 times too high for five of nine films with much La or Zr, and only 0.4 to 0.6 of the four highest measured constants, those of Nb₂O₅, SrTa₂O₆, LaLuO₃ and a bismuth borate.", "electronic_dielectric_constant": 3.95, "static_dielectric_constant": 11.8, "mean_born_charges_e": {"Ga": 2.99, "O": -2.02, "Sn": 4.01, "Zn": 2.27}}, "notes_on_the_results": {"remarks": ["1 of the 6 melts showed Bragg peaks at first, and ended amorphous only when cooled again, faster."]}, "run_times": ["r²SCAN+rVV10 relaxation, perturbation theory with a field and Allen–Feldman sums in our DFT code (97 atoms): 608 s on 16 vCPUs (AMD EPYC)."]}